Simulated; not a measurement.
{"formula": "Bi2Se3", "space_group": "C2/m", "property": "band gap", "method": {"name": "HSE06, without phonons or spin–orbit coupling, but for the values that name the coupling", "program": "dft", "known_error": "In our tests on 56 compounds of Tl, Pb or Bi, HSE06 without spin–orbit coupling missed the measured gap by 0.5 eV on average, and was usually too wide."}, "notes": ["HSE06's band edges were sought on its k-mesh, at points where the ground state's bands lie at or near their edges, and where its own levels pointed to a narrower gap. So a place that symmetry doesn't fix is usually taken from those bands, and is only rough.", "The change that spin–orbit coupling makes to the gap is from HSE06 made self-consistent with it.", "In our tests on 16 gaps under 4 eV, HSE06 with the coupling was 0.2 eV narrower than measured on average, and it can be 1 eV narrower in an ionic crystal.", "Coordinates of k are in the reciprocal axes of the conventional cell.", "The remaining notes are on the crystal's structure and ground state.", "The ground state's two gaps alone don't show whether spin–orbit coupling has inverted the bands."], "caution": "Some of these results are doubtful; see the notes after them.", "values": {"band_gap_eV": 0.84, "gap_type": "indirect", "valence_top_at": "near k = (0.43, 0, −0.07)", "conduction_bottom_at": "near k = (0.07, 0, 0.17)", "least_direct_gap_eV": 0.88, "least_direct_gap_at": "near k = (0.05, 0, 0.14)", "band_gap_with_spin_orbit_eV": 0.57, "least_direct_gap_with_spin_orbit_eV": 0.61}, "measured": ["Measured on Bi2Se3 (tetradymite, R-3m): band gap 0.27 eV (298 K).", "Measured on Bi2Se3 (rhombohedral, R-3m): band gap 0.3 eV (single crystal).", "Measured on Bi2Se3 (quintuple-layer structure, R-3m): band gap 0.3 eV (ARPES).", "Measured on Bi2Se3 (trigonal layered, R-3m): band gap 0.2 eV (optical measurement)."], "structure": {"cell": {"a": 14.923, "b": 4.044, "c": 9.558, "beta": 93.79}, "sites": [["Bi", "4i", 0.0216, 0, 0.2916], ["Bi", "4i", 0.2331, 0, 0.6989], ["Se", "4i", 0.1705, 0, 0.1391], ["Se", "4i", 0.3597, 0, 0.5049], ["Se", "4i", 0.4323, 0, 0.1439]], "relaxed_in": "r²SCAN+rVV10", "starting_structure": "a calculated one from the Materials Cloud three-dimensional crystals database, as copied in the data set Massive Atomic Diversity"}, "ground_state": {"method": "r²SCAN+rVV10", "program": "dft", "energy_above_hull_meV_per_atom": 61, "band_gap_eV": 0.6, "band_gap_with_spin_orbit_eV": 0.37, "magnetic_order": "none"}, "notes_on_the_results": {"notes": ["At their nearest, the two edges' k-points lie 0.21 Å⁻¹ apart.", "In so narrow a gap the coupling may have inverted the bands, which this calculation doesn't check.", "The remaining notes are on the crystal's structure and ground state.", "The crystal lies 61 meV per atom above another structure of this formula, a measured one (COD 9011965) in space group R-3m."]}, "run_times": {"this_property": ["HSE06 single point with band energies, 3 runs (10 atoms, bands at 6 k-points): from 53 s (25 k-points) to 3.4 min (60 k-points) on 16 vCPUs (AMD EPYC), summing to 5.7 min.", "HSE06+SOC single point with band energies (10 atoms, 36 k-points, bands at 4 k-points): 6.4 min on 32 vCPUs (AMD EPYC).", "Together these used 4.9 vCPU-hours."]}}